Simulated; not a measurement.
{"formula": "Sr2Cu2ZnAl", "space_group": "Ibam", "property": "Bader charges", "method": {"name": "r²SCAN, with Bader's analysis of the density", "program": "our DFT code", "known_error": "In our tests on over 100 crystals, our DFT code's and VASP's mean charges of an element differed by 0.01 e in the median, and by about 0.3 e at most, in perchlorates, where our DFT code's match a calculation with all the electrons."}, "notes": ["A Bader charge is not an oxidation state: in a salt it's usually smaller, and in an alloy it also counts how the atoms share the space.", "Our own script averages the atoms' charges, and gives any maximum of the density on a bond between two like atoms of a non-metal or metalloid to those atoms.", "Electrons between the atoms, as in an electride, count as an atom's unless the density has a maximum there."], "structure": {"cell": {"a": 6.063, "b": 15.742, "c": 6.022}, "sites": [["Sr", "8j", 0.2447, 0.1614, 0], ["Cu", "8j", 0.2445, 0.4153, 0], ["Zn", "4a", 0, 0, 0.25], ["Al", "4b", 0.5, 0, 0.25]], "relaxed_in": "r²SCAN", "starting_structure": "a calculated one from the Alexandria database"}, "values": {"mean_charges_e": {"Sr": 1.23, "Cu": -1.6, "Zn": -0.18, "Al": 0.91}, "mean_basin_volumes_Å3": {"Sr": 23.8, "Cu": 32.1, "Zn": 18.1, "Al": 13.6}}, "ground_state": {"method": "r²SCAN", "program": "our DFT code", "energy_above_hull_meV_per_atom": 92, "magnetic_order": "none"}, "run_times": {"this_property": ["Our DFT code, r²SCAN single point with Bader charges (12 atoms, 320 k-points): 83 s on 16 vCPUs (AMD EPYC)."]}}